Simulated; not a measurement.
{"material": "amorphous Sn₇₃In₂₇ oxide", "nominal_atomic_percent": {"In": 9.42, "O": 65.1, "Sn": 25.48}, "how_its_cells_were_made": "The learned potential PET-MAD-S 1.6 cooled 6 melts of about 102 atoms (starting temperature 3400 to 4000 K) at 75 to 88 K/ps, with its pressure corrected to DFT's, to 45% of their starting temperature, and then to 300 K in a few ps. VASP, in r²SCAN+rVV10 without spin, then relaxed each glass's atoms and volume at 0 K. Springs kept the hot anions from pairing. So fast a quench leaves more disorder than a real glass has, and the composition may really crystallise or unmix.", "cell": "Number 2 of 6. One cell's values scatter about the glass's.", "atoms_in_the_cell": {"In": 10, "O": 67, "Sn": 26}, "structure": {"method": "A learned potential's quench, last relaxed in r²SCAN+rVV10 by our DFT code.", "cubic_cell_side_angstrom": 10.918, "positions_angstrom": {"In": [[5.44, 1.09, 0.47], [7.34, 4.11, 1.01], [3.1, 6.1, 2.83], [4.06, 5.26, 6.33], [5.0, 4.43, 9.78], [1.69, 2.68, 0.93], [9.05, 7.92, 9.17], [8.85, 4.54, 8.76], [1.59, 4.12, 8.57], [10.67, 4.41, 2.8]], "O": [[6.9, 2.99, 4.68], [2.07, 4.04, 6.35], [6.02, 4.75, 2.63], [10.39, 4.1, 5.04], [2.4, 2.55, 9.8], [3.71, 4.54, 8.25], [6.5, 5.65, 10.7], [10.57, 6.52, 2.03], [0.42, 6.01, 7.48], [0.28, 2.32, 2.61], [6.14, 0.03, 4.82], [9.4, 0.8, 7.37], [8.63, 4.69, 2.64], [10.64, 3.36, 8.07], [1.63, 9.05, 6.88], [4.84, 7.87, 4.79], [1.84, 7.5, 1.21], [7.96, 8.15, 0.2], [5.33, 1.56, 2.72], [4.45, 9.54, 7.0], [4.29, 9.67, 2.21], [7.07, 10.35, 2.55], [9.08, 1.5, 4.55], [0.96, 0.02, 8.68], [2.27, 10.2, 10.85], [4.36, 6.95, 1.38], [0.36, 8.18, 9.58], [7.33, 8.7, 5.5], [8.75, 3.36, 10.56], [7.04, 9.26, 8.39], [3.29, 1.31, 1.21], [0.07, 1.17, 0.02], [5.3, 7.05, 7.77], [10.56, 8.99, 1.07], [7.77, 2.21, 1.88], [3.25, 8.21, 9.33], [1.43, 5.27, 3.74], [8.27, 6.37, 5.14], [6.14, 5.13, 5.95], [4.01, 4.79, 4.29], [2.37, 8.01, 3.72], [2.69, 6.81, 6.4], [4.67, 2.47, 5.95], [0.69, 1.39, 5.76], [1.28, 10.41, 2.92], [6.53, 1.13, 7.4], [9.49, 8.67, 3.33], [9.64, 6.05, 10.04], [8.17, 6.47, 7.97], [3.13, 4.21, 1.67], [0.07, 7.32, 4.85], [4.66, 0.12, 9.57], [6.57, 3.83, 8.59], [9.41, 0.21, 2.01], [9.33, 10.05, 9.68], [8.38, 3.62, 6.83], [0.43, 4.3, 0.74], [6.96, 7.74, 2.65], [5.45, 3.15, 0.41], [3.11, 1.04, 7.3], [5.35, 8.75, 10.75], [9.71, 8.81, 7.22], [3.42, 10.64, 4.9], [10.46, 10.1, 5.06], [2.91, 2.13, 3.8], [7.44, 0.8, 10.45], [1.82, 5.88, 9.71]], "Sn": [[9.11, 1.61, 0.51], [6.88, 6.98, 6.59], [1.69, 7.41, 8.25], [3.17, 0.26, 2.92], [9.32, 8.29, 5.28], [6.48, 3.14, 6.76], [6.02, 9.11, 3.81], [2.77, 0.68, 9.3], [9.94, 2.56, 6.29], [4.9, 0.43, 6.35], [8.61, 9.26, 1.69], [2.56, 2.24, 5.74], [7.25, 1.29, 3.58], [6.27, 7.25, 0.87], [7.9, 0.11, 8.58], [3.1, 8.65, 5.5], [0.77, 5.57, 5.58], [0.54, 8.15, 2.84], [0.07, 10.4, 6.96], [7.37, 4.91, 4.13], [5.1, 8.82, 8.74], [10.67, 0.65, 3.59], [0.28, 10.09, 10.45], [0.39, 6.25, 0.18], [4.46, 3.39, 2.86], [3.41, 8.59, 0.55]]}}, "density": {"method": "The volume that VASP's r²SCAN+rVV10 gave after the learned potential's quench.", "known_error": "It was 4% from the measured density (root mean square) in 45 oxide glasses and dense films.", "g_per_cm3": 6.77}, "thermal_conductivity": {"method": "Calculated by the harmonic theory of Allen and Feldman, in r²SCAN+rVV10 without spin, by our plane-wave PAW DFT code. That relaxed the cell's atoms again at its volume, to 0.003 eV/Å, and found its force constants by perturbation theory, at 500 eV and Γ. They were interpolated to 4×4×4 wavevectors, with the long-ranged forces of the Born charges. A mode's diffusivity sums its couplings to the others by the heat flux, and we gave that sum's delta function a Gaussian's standard deviation of 1 meV, which is four spacings of the lower half of the modes. The modes have Bose–Einstein statistics, and the structure is frozen at every temperature. Anharmonicity, the long free paths of sound waves, any electrons' heat and a film's interfaces are left out.", "known_error": "It usually reads low, and it failed its check on films. For about 55 bulk oxide glasses at room temperature, it gave a median 0.8 of the measured value, and 0.65 to 1.1 for eight in ten. About a quarter of those were measured as diffusivities, which we multiplied by our own heat capacities. For 19 oxide and nitride films the median was 0.8 too, but that range was 0.5 to 1.6, and it predicted the changes between one laboratory's films no better than assuming none. In–Zn and In–Ga–Zn oxides read 0.45 to 0.75, and no oxide of Hf or Zr could be checked. Other temperatures are nearly unchecked, and the cold values can be much lower still, as Si₃N₄'s was at 100 K.", "at_300_k_w_per_m_k": 0.85, "along_x_y_and_z_at_300_k_w_per_m_k": [0.89, 0.787, 0.873], "by_temperature_w_per_m_k": {"100 K": 0.469, "150 K": 0.62, "200 K": 0.724, "250 K": 0.798, "300 K": 0.85, "400 K": 0.915, "500 K": 0.95, "600 K": 0.972}}, "dielectric_response": {"method": "Perturbation theory in r²SCAN+rVV10 by our DFT code, on a shifted 2×2×2 mesh, with the ions' part from the harmonic modes at Γ. One soft mode can dominate that part in a cell.", "known_error": "These weren't themselves checked against measurements. In 356 oxide cells both constants were a median 2% above those of a method in VASP, whose static constant erred by about 25% against measured oxides. That one was 1.6 to 1.8 times too high for five of nine films with much La or Zr, and only 0.4 to 0.6 of the four highest measured constants, those of Nb₂O₅, SrTa₂O₆, LaLuO₃ and a bismuth borate.", "electronic_dielectric_constant": 4.5, "static_dielectric_constant": 17.1, "mean_born_charges_e": {"In": 3.44, "O": -2.11, "Sn": 4.12}}, "run_times": ["r²SCAN+rVV10 relaxation, perturbation theory with a field and Allen–Feldman sums in our DFT code (103 atoms): 730 s on 16 vCPUs (AMD EPYC)."]}